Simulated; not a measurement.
{"formula": "In2Nb3S6", "space_group": "R32", "property": "relaxed structure and formation energy", "method": {"name": "r²SCAN+rVV10", "program": "dft", "known_error": "On layered crystals in our tests, it missed measured formation enthalpies by 0.08 eV per atom and volumes by 1.9% on average. Its competing phases and elements may have used any of our builds. Put on one zero, their energies agreed within 0.13 meV per atom in nine of ten, but about one magnetic run in fifty ended in another state."}, "notes": ["A learned potential took the relaxation's first steps, and DFT finished it. No distortion of lower symmetry was looked for, except any that an order of spins or orbitals brings, so the crystal may be unstable against one.", "The hull is built from a list of measured and predicted phases of these elements, in the same method. Most of those were relaxed by a learned potential and then loosely by DFT, which in a few left the potential's cell as it was.", "In our tests the cohesive energies of 22 transition metals missed by 0.4 eV per atom on average, and a compound carries its elements' errors in proportion.", "The states at the Fermi level are averaged over about 0.1 eV.", "A label such as Nb1 counts that element's sites, in the structure's order.", "The formation energy is relative to fcc In, bcc Nb and orthorhombic S₈.", "Our list of phases has no other structure of this formula, so none was compared."], "structure": {"cell": {"a": 5.806, "c": 24.327}, "sites": [["In", "6c", 0, 0, 0.1498], ["Nb", "3a", 0, 0, 0], ["Nb", "6c", 0, 0, 0.3331], ["S", "18f", 0.0009, 0.3356, 0.0639]], "relaxed_in": "r²SCAN+rVV10", "before_relaxation": {"source": "a calculated one, made by putting other elements into a structure from the Materials Project or the Crystallography Open Database and relaxing it with the learned potential PET-OMat", "space_group": "R32", "cell": {"a": 5.855, "c": 26.019}, "sites": [["In", "6c", 0, 0, 0.1376], ["Nb", "3a", 0, 0, 0], ["Nb", "6c", 0, 0, 0.3333], ["S", "18f", 0.0002, 0.3364, 0.06]]}}, "values": {"formation_energy_eV_per_atom": -1.115, "energy_above_hull_meV_per_atom": 18, "cohesive_energy_eV_per_atom": 5.12, "band_gap_eV": 0.0, "states_at_fermi_level_per_eV_per_atom": 0.27, "unenhanced_sommerfeld_coefficient_mJ_per_K2_per_mol_of_atoms": 0.63, "density_g_per_cm3": 4.92, "volume_Å3_per_atom": 21.52, "magnetic_order": "none", "dimensions_of_bonding": 2, "is_polar": false, "nearest_neighbours_Å": {"Nb–S": 2.48, "In–S": 2.86}, "neighbours": {"In": "3 S at 2.86 Å and 3 In at 3.45 Å", "Nb1": "6 S at 2.49 Å and 6 Nb at 3.35 Å [NbS₆ trigonal prism]", "Nb2": "6 S at 2.48 Å and 6 Nb at 3.35 Å [NbS₆ trigonal prism]", "S": "3 Nb (2 at 2.48 and 1 at 2.49 Å) and 1 In at 2.86 Å"}, "shortest_distances_of_other_pairs_Å": {"In–Nb": 3.65}, "lowest_mixture_of_other_formulas": [{"formula": "Nb2S3", "space_group": "P6_322", "share_of_atoms": 0.455, "formation_energy_eV_per_atom": -1.361, "structure_is_from": "our own calculations"}, {"formula": "InNbS2", "space_group": "P-6m2", "share_of_atoms": 0.364, "formation_energy_eV_per_atom": -1.061, "structure_is_from": "the Materials Project"}, {"formula": "InS", "space_group": "Pnnm", "share_of_atoms": 0.182, "formation_energy_eV_per_atom": -0.706, "structure_is_from": "the Materials Project"}], "energy_above_that_mixture_meV_per_atom": 18}, "notes_on_the_results": {"notes": ["Through its 3 S, In shares a face with 1 Nb, and corners with 6 Nb. Through its 6 S, Nb1 shares faces with 2 In, and edges with 6 Nb. Through its 6 S, Nb2 shares edges with 6 Nb, and corners with 6 In.", "The strongest bonds, judged by their lengths, form layers, and the shortest contact between those is In–In at 3.45 Å.", "No lower state came from starting with parallel spins."]}, "run_times": {"relaxation_and_ground_state": ["r²SCAN+rVV10 single point, 2 runs (11 atoms): 10 s (196 k-points, light settings) and 13 s (32 k-points, spin-polarised) on 4 vCPUs (AMD EPYC).", "r²SCAN+rVV10 single point, 2 runs (11 atoms, 196 k-points, spin-polarised, light settings): 7 to 8 s each on 16 vCPUs (AMD EPYC).", "r²SCAN+rVV10 relaxation, 3 runs (11 atoms): from 8 s (196 k-points, 2 steps) to 21 s (196 k-points, 7 steps) on 16 vCPUs (AMD EPYC), summing to 45 s.", "r²SCAN+rVV10 single point with band energies (11 atoms, 196 k-points, bands at 151 k-points): 21 s on 16 vCPUs (AMD EPYC).", "Together these used 23 vCPU-minutes."]}}